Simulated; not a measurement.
{"formula": "Ag6Al5", "space_group": "P-1", "property": "relaxed structure and formation energy", "method": {"name": "r²SCAN", "program": "dft", "known_error": "On alloys and other crystals with few anions or none in our tests, it missed measured formation enthalpies by 0.05 eV per atom and volumes by 1.5% on average. Its competing phases and elements may have used any of our builds. Put on one zero, their energies agreed within 0.13 meV per atom in nine of ten, but about one magnetic run in fifty ended in another state."}, "notes": ["The hull is built from a list of measured and predicted phases of these elements, in the same method. Most of those were relaxed by a learned potential and then loosely by DFT, which in a few left the potential's cell as it was.", "In our tests the cohesive energies of 22 transition metals missed by 0.4 eV per atom on average, and a compound carries its elements' errors in proportion.", "The states at the Fermi level are averaged over about 0.1 eV.", "A label such as Ag1 counts that element's sites, in the structure's order.", "The formation energy is relative to fcc Ag and fcc Al."], "caution": "Some of these results are doubtful; see the notes after them.", "values": {"formation_energy_eV_per_atom": -0.002, "energy_above_hull_meV_per_atom": 45, "cohesive_energy_eV_per_atom": 3.2, "band_gap_eV": 0.0, "states_at_fermi_level_per_eV_per_atom": 0.26, "unenhanced_sommerfeld_coefficient_mJ_per_K2_per_mol_of_atoms": 0.62, "density_g_per_cm3": 7.19, "volume_Å3_per_atom": 16.42, "magnetic_order": "none", "dimensions_of_bonding": 3, "is_polar": false, "nearest_neighbours_Å": {"Ag–Al": 2.72}, "neighbours": {"Ag1": "8 Al at 2.73 to 2.97 Å and 4 Ag at 2.84 to 2.91 Å [cuboctahedron]", "Ag2": "6 Al at 2.74 to 2.92 Å and 6 Ag at 2.82 to 2.99 Å [cuboctahedron]", "Ag3": "6 Al at 2.72 to 2.91 Å and 6 Ag at 2.84 to 2.99 Å [cuboctahedron]", "Al1": "10 Ag at 2.80 to 2.92 Å and 2 Al at 2.89 Å [cuboctahedron]", "Al2": "8 Ag at 2.73 to 2.97 Å and 4 Al (2 at 2.85, 1 at 2.89 and 1 at 2.93 Å) [cuboctahedron]", "Al3": "7 Ag at 2.72 to 2.91 Å and 5 Al at 2.85 to 2.93 Å [cuboctahedron]"}, "lowest_mixture_of_other_formulas": [{"formula": "AgAl", "space_group": "Pmmn", "share_of_atoms": 0.818, "formation_energy_eV_per_atom": -0.043, "structure_is_from": "Alexandria"}, {"formula": "Ag3Al", "space_group": "R3", "share_of_atoms": 0.182, "formation_energy_eV_per_atom": -0.064, "structure_is_from": "the Materials Project"}], "energy_above_that_mixture_meV_per_atom": 45}, "structure": {"cell": {"a": 4.926, "b": 5.055, "c": 7.415, "alpha": 93.08, "beta": 96.33, "gamma": 99.33}, "sites": [["Ag", "2i", 0.103, 0.188, 0.3736], ["Ag", "2i", 0.2695, 0.5448, 0.0954], ["Ag", "2i", 0.443, 0.9134, 0.8118], ["Al", "1a", 0, 0, 0], ["Al", "2i", 0.1861, 0.3627, 0.7338], ["Al", "2i", 0.3587, 0.7238, 0.456]], "relaxed_in": "r²SCAN", "before_relaxation": {"source": "a calculated one from the Alexandria database", "space_group": "P-1", "cell": {"a": 4.935, "b": 4.963, "c": 7.868, "alpha": 98.74, "beta": 97.21, "gamma": 95.53}, "sites": [["Ag", "2i", 0.1051, 0.1808, 0.378], ["Ag", "2i", 0.2703, 0.5271, 0.0983], ["Ag", "2i", 0.4396, 0.9313, 0.8134], ["Al", "1a", 0, 0, 0], ["Al", "2i", 0.1832, 0.3856, 0.7394], ["Al", "2i", 0.3581, 0.7218, 0.4552]]}}, "notes_on_the_results": {"notes": ["DFT reaches this structure both by itself and after a learned potential has taken the relaxation's first steps. No distortion of lower symmetry was looked for, except any that an order of spins or orbitals brings, so the crystal may be unstable against one.", "Another structure of this formula, one from Alexandria in space group Cm, lies 8 meV per atom below the crystal. That structure has a formation energy of −0.010 eV per atom and 16.5 Å³ per atom, and is listed with 11 atoms in its primitive cell. On its own mesh of k-points, that structure's gap is zero in r²SCAN.", "No lower state came from starting with parallel spins."]}, "run_times": {"relaxation_and_ground_state": ["The learned potential PET-MAD, first guess at the structure, which DFT may not use (11 atoms): 9 s on 4 vCPUs (AMD EPYC).", "r²SCAN single point, 2 runs (11 atoms, 60 k-points, spin-polarised): 21 s each on 4 vCPUs (Intel Xeon).", "r²SCAN single point, 4 runs (11 atoms): from 6 s to 12 s (both of those: 196 k-points, spin-polarised, light settings) on 16 vCPUs, summing to 35 s.", "r²SCAN relaxation, 4 runs (11 atoms): from 8 s (90 k-points, 4 steps) to 20 s (528 k-points, 4 steps) on 16 vCPUs (Intel Xeon), summing to 57 s.", "r²SCAN single point with band energies (11 atoms, 288 k-points, bands at 648 k-points): 24 s on 16 vCPUs (Intel Xeon).", "Together these used 34 vCPU-minutes."]}}